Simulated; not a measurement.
{"formula": "CaAs2O6", "space_group": "P-31m", "property": "point defect", "of": {"defect": "F on O's site"}, "method": {"name": "r²SCAN supercell at one k-point, searched from several starting structures in PBEsol, corrected for its size, and set against HSE06's band edges", "program": "VASP 6.6.1, with our DFT code for the band edges and the permittivity, and pydefect 0.10.1 for the correction", "known_error": "Twenty donors' levels were 0.15 eV from measured ones on average, but the seven deeper than 0.1 eV were 0.4 off and the worst 1.4; formation energies were 0.5 eV off for Schottky and Frenkel pairs, nearly all in halides, and a like calculation of neutral oxygen vacancies was 0.8 eV off."}, "notes": ["Charges from +1 to −1 were calculated, in a supercell of 72 atoms whose images lie 9.7 Å apart. There, at one mean-value k-point, away from Γ, VASP relaxed eight defect structures with PBEsol, and then, with r²SCAN, the best at each charge that the defect held. A relaxation stops, often at its first step in the second functional, once it is predicted to gain under 4 meV more in the first or 8 meV in the second, and that gain is counted. One that runs out of steps may have up to 50 meV left. The size correction (after Kumagai and Oba) uses a static permittivity of 7.0 to 11.1 by axis.", "The remaining notes are on the crystal's structure and ground state.", "The gap in r²SCAN is typically 20 to 30% too narrow, by our tests."], "caution": "Some of these results are doubtful; see the notes after them.", "values": {"host_band_gap_eV": 5.71, "stable_charges": [1, -1], "further_charges_may_be_stable": true, "transition_levels": [{"charges": "+1/-1", "above_valence_band_eV": 4.48, "below_conduction_band_eV": 1.23}], "formation_energy_with_fermi_level_at_valence_band_top_eV": {"+1": -2.27, "0": 2.21, "-1": 6.69}, "formation_energy_with_fermi_level_in_mid_gap_eV": 0.58, "growth_for_these_energies": {"favours_the_defect": "most", "chemical_potentials_from_elements_at_0_K_eV": {"F": -2.52, "O": -1.1}, "in_equilibrium_with": ["solid CaF₂ from the Materials Project", "solid AsOF from Alexandria"]}, "capture_of_a_carrier": {"charge_before": -1, "captures": "hole", "zero_phonon_line_eV": 4.47, "relaxation_energy_eV": 1.48, "mean_phonon_energy_meV": 61, "huang_rhys_factor": 24.4, "classical_barrier_to_nonradiative_capture_eV": 1.51, "emission_peak_if_radiative_eV": 2.99, "emission_width_at_300_K_eV": 0.78}}, "structure": {"cell": {"a": 4.841, "c": 5.098}, "sites": [["Ca", "1a", 0, 0, 0], ["As", "2d", "1/3", "2/3", 0.5], ["O", "6k", 0.3769, 0, 0.2981]], "relaxed_in": "r²SCAN", "starting_structure": "a calculated one from the Materials Project"}, "ground_state": {"method": "r²SCAN", "program": "our DFT code", "energy_above_hull_meV_per_atom": 0, "magnetic_order": "none"}, "notes_on_the_results": {"notes": ["Aligned by the mean electrostatic potential, HSE06's valence-band top lies 0.85 eV below r²SCAN's, and its conduction-band bottom 0.41 eV above r²SCAN's, whose gap is 4.45 eV with the supercell's settings. Unless it is said below, a deep level stays put while those edges move, so its depth changes by that edge's shift.", "The level (+1/−1) takes more than one electron at once, but there the charge 0 lies 0.01 eV higher, so near that a negative U isn't shown.", "At a charge of +1, it has 2 As at 2.04 Å, 1 O at 2.39 Å and 1 Ca at 2.40 Å, where O had 2 As at 1.84 Å, 1 Ca at 2.37 Å and 1 O at 2.38 Å. At a charge of −1, it has 1 As at 1.93 Å, 1 Ca at 2.23 Å and 1 O at 2.34 Å, where O had 2 As at 1.84 Å and 1 Ca at 2.37 Å (of which 1 As is now 2.45 Å away), and lies 0.6 Å off the site.", "At a charge of −1 the defect can capture a hole from the valence-band top, which frees 4.47 eV. The atoms then move, by 3.1 amu^½ Å in mass-weighted distance, and give 1.48 eV to phonons, so the emission peaks at 2.99 eV. Of that relaxation, 0.41 eV is the correction for the cell's size, mostly for the ions' polarisation beyond it. The motion and its forces are only those within the cell. By the forces that set off that motion, the phonons' mean energy is 61 meV, and so the Huang–Rhys factor is 24. That makes the band 0.71 eV wide at half its height in the cold, and 0.78 eV at 300 K. The two states' parabolas cross 1.5 eV up, which is the classical barrier to capture without light. Any error in HSE06's gap passes into these energies. This capture is at the level (0/−1), 4.47 eV above the valence-band top and 1.24 eV below the conduction-band bottom. That isn't among the levels above, since the state at a charge of 0 misses being stable by 0.01 eV where it comes nearest. In that state, with one unpaired electron and 64% of the atoms' spin on one As and two O, it has 1 As at 1.93 Å and 1 Ca at 2.28 Å, where O had 2 As at 1.84 Å and 1 Ca at 2.37 Å (of which 1 As is now 2.36 Å away), and lies 0.4 Å off the site. Stiff modes rule the phonons' mean energy, so the Huang–Rhys factor is a lower bound. The hole is taken from its band's edge, though by this method it first traps itself in this crystal, by 0.88 eV, which would lower the zero-phonon line by as much. In our tests in GaN, this method's emission peaks were 0.15 to 0.9 eV too low.", "F₂ and O₂ are taken as no richer than at 1000 K and 1 bar, and all else is at 0 K. With the Fermi level less than 2.27 eV above the valence-band top its energy is below zero, so it would form until it had pushed the Fermi level back.", "Only the nearest neighbours are listed, so longer bonds may be left out. HSE06 often makes so wide a gap too narrow, by a few tenths of an eV or, in the widest, by over 2 eV, so levels may lie further from one edge or both than is given, and one just inside the true gap may be missed. The edges' error also passes into the formation energies of charged states, and of those with a shallow or localised carrier."]}, "run_times": {"this_property": ["Our DFT code, r²SCAN single point (9 atoms, 5×5×5 k-mesh): 6 s on 4 vCPUs (AMD EPYC).", "Our DFT code, HSE06 single point with band energies (9 atoms, 4×4×4 k-mesh, bands at 4 k-points): 21 s on 16 vCPUs (AMD EPYC).", "Our DFT code, r²SCAN single point with band energies (9 atoms, 6×6×6 k-mesh, bands at 4 k-points): 7 s on 4 vCPUs (AMD EPYC).", "Our DFT code, r²SCAN DFPT Γ-point phonons, permittivity and Born charges with their ground state (9 atoms, 5×5×5 k-mesh, further k-points of its own for the field's response): 11 s on 16 vCPUs (AMD EPYC).", "pydefect, finite-size charge corrections, 8 runs: 2 s each on 4 vCPUs, summing to 16 s.", "Its runs, timed or not, include those on the perfect crystal, and any on an element, but not those behind its hull of competing phases."]}}